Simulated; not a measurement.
{"material": "amorphous In₆₂Mg₁₆Zn₁₄Sn₈ oxide", "family": "amorphous oxide semiconductors", "design": {"base": "In", "second": "Mg", "second_percent": 16, "third": "Sn", "third_percent": 8, "fourth": "Zn", "fourth_percent": 14}, "nominal_atomic_percent": {"In": 25.94, "Mg": 6.69, "O": 58.16, "Sn": 3.35, "Zn": 5.86}, "method": "The learned potential PET-MAD-S 1.6 cooled 6 melts of about 100 atoms (starting temperature 3000 to 3500 K) at 66 to 690 K/ps, with its pressure corrected to DFT's, to 45% of their starting temperature, and then to 300 K in a few ps. r²SCAN+rVV10 then relaxed each glass's atoms and volume at 0 K. Springs kept the hot anions from pairing. So fast a quench leaves more disorder than a real glass has, and the composition may really crystallise or unmix. VASP then calculated the cells in r²SCAN+rVV10 at one k-point, without spin. A cell counts as relaxed if no force is over 0.15 eV/Å. A learned potential proposes how the ions follow a strain or a field, and directions in which it slides are pinned. That can leave one cell's modulus a fifth too high. The moduli are Voigt's averages, an upper bound. Neighbours are counted within 1.32 times the cation's usual distance to its three nearest anions, and their means are over the cations. The mean bond length averages each kind of bond's median. The formation energy is from the elements' crystals and molecules, whose runs had their own cutoff and k-meshes, with no correction. The electrons' responses are plain r²SCAN's. ε∞ is from our DFT code, by perturbation theory on a 3×3×3 mesh, with the cells as VASP had relaxed them. The ions' part of κ is VASP's, with Born charges from a finite field at one k-point. The spectrum is VASP's, of independent electrons on a 3×3×3 mesh, with the empty bands raised by HSE06's shift. Tauc's line is fitted where α is 30,000 to 200,000 per cm, and no gap is given where it ends well below the cells' lowest transitions. The index is at 633 nm, from our DFT code's ε∞, with that spectrum's dispersion.", "check_against_measurements": {"summary": "Against measurements on dense films and bulk glasses of oxides and oxynitrides, this method's mean error, and its root-mean-square error in a change, were: density 1% low and 5% (45 cases); Young's modulus 18% low and 21% (29 cases); index 1% high and 3% (34 cases); dielectric constant κ 3% low and 37% (76 cases); Tauc gap 13% low and 23% (31 cases, and 1 with no value). Over amorphous materials of all sorts, they were 1% high and 2% for 50 bond lengths, and 1% high and 13% for 53 coordination numbers. No formation energy or thermal conductivity was compared. Those cases had ε∞ from VASP's finite field at one k-point, so the index and κ with our DFT code's ε∞ haven't been compared with measurements.", "properties": {"density": {"bar": "met", "least_change_taken_as_resolved": "12%"}, "Young's modulus": {"bar": "missed, with an error in a change of 21% (23% among films), against a bar of 11% and 64% for predicting no change", "least_change_taken_as_resolved": "26%"}, "refractive index": {"bar": "missed, with an error in a change of 4.1% among films, against a bar of 3.5% and 19% for predicting no change", "least_change_taken_as_resolved": "7%"}, "dielectric constant κ": {"bar": "missed, with an error in a change of 37% (45% among films), against a bar of 15% and 90% for predicting no change", "least_change_taken_as_resolved": "57%"}, "mean bond length": {"bar": "missed, with an error in a change of 2.7% among films, against a bar of 2% and 22% for predicting no change", "least_change_taken_as_resolved": "4%"}, "mean coordination number": {"bar": "missed, with an error in a change of 13% (15% among films), against a bar of 10% and 69% for predicting no change", "least_change_taken_as_resolved": "17%"}}}, "density_g_per_cm3": {"mean": 6.272, "standard_error": 0.041, "cells": 6}, "youngs_modulus_gpa": {"mean": 107.706, "standard_error": 3.619, "cells": 6}, "refractive_index": {"mean": 2.126, "standard_error": 0.008, "cells": 4}, "static_dielectric_constant": {"mean": 14.926, "standard_error": 1.019, "cells": 4}, "mean_coordination": {"mean": 5.331, "standard_error": 0.042, "cells": 6}, "mean_bond_length_angstrom": {"mean": 2.117, "standard_error": 0.004, "cells": 6}, "formation_energy_ev_per_atom": {"mean": -1.896, "standard_error": 0.01, "cells": 6}, "reuss_lower_bound_on_youngs_modulus_gpa": 95.824, "neighbours": {"In": {"O": {"number": 5.551, "median_distance_angstrom": 2.161}}, "Mg": {"O": {"number": 4.925, "median_distance_angstrom": 2.026}}, "O": {"In": {"number": 2.481, "median_distance_angstrom": 2.161}, "Mg": {"number": 0.564, "median_distance_angstrom": 2.026}, "Sn": {"number": 0.344, "median_distance_angstrom": 2.081}, "Zn": {"number": 0.444, "median_distance_angstrom": 2.011}}, "Sn": {"O": {"number": 6.0, "median_distance_angstrom": 2.081}}, "Zn": {"O": {"number": 4.429, "median_distance_angstrom": 2.011}}}, "notes_on_the_results": {"remarks": ["2 of the 6 melts showed Bragg peaks at first, and ended amorphous only when cooled again, faster.", "HSE06's highest filled and lowest empty levels at Γ, which may be a defect's, lie 2.31, 2.44, 2.30, 2.19 eV apart in the cells. It puts the six levels on each side of the gap 1.11 eV further apart, on average, than r²SCAN does.", "No Tauc gap is given, since the fitted line ends below the cells' lowest transitions.", "The cells' own indices are 2.114, 2.114, 2.145, 2.130, and those cells' mean density is 6.245 g/cm³."]}, "run_times": ["r²SCAN response to a field in our DFT code, 4 runs (100 to 101 atoms): 26 to 30 s each on one H100."]}